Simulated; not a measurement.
{"formula": "Sc3MoO6", "space_group": "R-3", "property": "a calculation that gave no result", "of": {"calculation": "a search for hops corrected by DFT", "settings": {"ion": "O", "by": "vacancy", "directions": 3}}, "method": {"name": "a search for hops corrected by DFT, for the crystal as relaxed in r²SCAN+U (U = 2.7 eV on Mo)", "program": "UPET 0.3.1, and our DFT code"}, "notes": ["The remaining notes are on the crystal's structure and ground state.", "In r²SCAN+U, our DFT code puts Mo₂O₃, of which our lists have no measured sample, 0.2 eV per Mo below a mixture of Mo and MoO₂, with the metal at its fitted energy. VASP, whose U acts on other orbitals, puts it 0.1 eV above. So the energy of a reaction in which trivalent Mo changes its valence is unsure by a few tenths of an eV per Mo, which can bear on the energy above the hull.", "The gap in r²SCAN+U may be too narrow, but a U on Mo or W can also open a gap in a crystal that is really a metal.", "r²SCAN+U can choose the wrong magnetic order, or give one to a crystal that really has none."], "structure": {"cell": {"a": 8.915, "c": 10.51}, "sites": [["Sc", "18f", 0.0404, 0.2658, 0.2083], ["Mo", "3a", 0, 0, 0], ["Mo", "3b", 0, 0, 0.5], ["O", "18f", 0.0213, 0.218, 0.4005], ["O", "18f", 0.0273, 0.1875, 0.8674]], "relaxed_in": "r²SCAN+U (U = 2.7 eV on Mo)", "starting_structure": "a calculated one from the Alexandria database"}, "ground_state": {"method": "r²SCAN+U", "program": "our DFT code", "energy_above_hull_meV_per_atom": 18, "magnetic_order": "antiferromagnetic"}, "notes_on_the_results": {"notes": ["No barrier is given for O by vacancies in all three directions, since DFT didn't settle the saddle in 10 steps from the learned potential's structure. The search ran in the learned potential PET-OMat, in a supercell of 80 atoms that repeats every 8.9 Å, with the crystal's lattice held. The vacancy is made by removing O²⁻, against a uniform background charge. As the potential relaxes it in this supercell, without DFT, the vacancy is lowest at O2. It is 0.30 eV higher at O1. In r²SCAN+U, O2 is the lowest, and O1 is 0.25 eV higher. Energies are counted from the vacancy's lowest form, and the potential's values, in the same supercell, are in brackets. Those values and all of the potential's other figures below come from structures that the potential relaxed and DFT didn't. The vacancy's hops calculated in r²SCAN+U are one from O2 to O2, of 2.71 Å in the ab plane, with its saddle at 1.08 eV (1.67); one from O2 to O1, of 2.64 Å, at 1.21 eV (1.92); one from O2 to O2, of 3.20 Å, at 1.26 eV (1.75); one from O2 to O1, of 3.06 Å along ⟨2 −1 2⟩, at 1.31 eV (1.98); one from O2 to O2, of 2.64 Å, at 1.35 eV (2.20); one from O1 to O1, of 2.76 Å, at 1.36 eV (2.21); one from O2 to O1, of 3.21 Å, at 1.41 eV (1.95). DFT's steps broke off before they had settled the saddle at 1.08 eV and the saddle at 1.31 eV, so each of those energies is only the last step's, and is no result. The potential's own energies, on structures that it relaxed and DFT didn't, give 1.95 eV in this supercell. Taken as they stand, DFT's give a path in all three directions at 1.31 eV. That figure comes from a run that broke down, so it is no result. In the supercell the potential has 2.02 eV for the saddle that limits its own easiest path, and on the same structures, with no atom moved, a second potential, MACE-MPA-0, has 1.51 eV."]}, "run_times": {"this_calculation": ["The learned potential PET-OMat, relaxations and nudged elastic bands for a vacancy's hops, then single points of the smaller cell in MACE-MPA-0 (79 atoms, at least 11 paths, minima and saddles relaxed again with 319 atoms): 18 min on 16 vCPUs (AMD EPYC).", "The learned potential PET-OMat, finite-difference Hessian to precondition DFT's steps, 9 runs (79 atoms): 54 to 95 s each on 4 vCPUs (AMD EPYC), summing to 9.7 min.", "Our DFT code, r²SCAN+U single point, 71 runs (79 atoms, 1 k-point, spin-polarised, charged cell): 37 s to 3.2 min each on 4 vCPUs (AMD EPYC), summing to 67 min.", "Together these used 10 vCPU-hours."]}}